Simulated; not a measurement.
{"formula": "Sr2Au4Zn3Ge", "space_group": "P-4m2", "property": "orbital make-up of the electronic states", "method": {"name": "r²SCAN, with Löwdin's projections of the states", "program": "our DFT code", "known_error": "In our tests on 61 crystals, our DFT code and VASP agreed within 0.05 eV on a centre and 1 point on a share nine times in ten, but another choice of orbitals often changes a share by 10 to 60% of itself, and typically moves a centre by 0.1 eV, or by 0.3 for an early metal's d and 0.7 for a metal's p."}, "notes": ["Our DFT code projects the states on free atoms' orbitals, made orthogonal by Löwdin's method, and our own script averages over energy, so counts and shares are approximate.", "A shell's centre is the mean energy of the middle 80% of its filled states, over all its element's atoms, and its marks are the means around their 10% and 90% points. Its count includes its share of the bonds, so a formally empty shell has one too.", "In our tests against measurement (in arXiv:1505.05245 and arXiv:2007.11150), r²SCAN put the d states of Zn and Cd 1.6 to 3.2 eV too high.", "Energies are from the Fermi level, and states are counted down to −12 eV, or −17 for Zn 3d, Ge 4s and Ge 4p. A shell may have gaps between its marks, so its centre is a mean and needn't be a level. Weight in a distant band can pull a mark far out, and the centre too.", "Densities of states are of both spins, and are converged to about 5%, except beside narrow peaks and in dips. Those at the Fermi level are averaged over about 0.1 eV, so beside a steep edge they take in its tail.", "The empty d shell of Sr is projected on for the shares, and not for the counts.", "The d shell of Sr is wide enough to take in part of the neighbours' states, so its weight at the Fermi level can be too high.", "These states are calculated without spin–orbit coupling, which would split Au 5d."], "caution": "Some of these results are doubtful; see the notes after them.", "values": {"filled_shells": {"Au 5d": {"electrons_per_atom": 9.8, "centre_eV": -4.93, "lower_mark_eV": -6.4, "upper_mark_eV": -3.8}, "Zn 3d": {"electrons_per_atom": 10.0, "centre_eV": -7.59, "lower_mark_eV": -7.8, "upper_mark_eV": -6.7}, "Ge 4s": {"electrons_per_atom": 1.7, "centre_eV": -8.55, "lower_mark_eV": -10.3, "upper_mark_eV": -2.7}, "Ge 4p": {"electrons_per_atom": 3.5, "centre_eV": -3.06, "lower_mark_eV": -6.5, "upper_mark_eV": -0.5}}, "states_at_the_fermi_level_per_eV_per_atom": 0.33, "mean_states_per_eV_per_atom_in_ranges_from_the_fermi_level": {"−1.5 to 0 eV": 0.34, "−0.3 to 0 eV": 0.31, "0 to 0.3 eV": 0.37, "0 to 1.5 eV": 0.41}, "shares_at_the_fermi_level_percent": {"Sr 4d": 26, "Ge 4p": 11, "Au 5d": 7, "Ge 4s": 1, "the rest": 54}, "states_at_the_fermi_level_per_eV_per_atom_of_its_element": {"Sr 4d": 0.43, "Au 5d": 0.056, "Zn 3d": 0.005, "Ge 4s": 0.034, "Ge 4p": 0.36}}, "structure": {"cell": {"a": 4.573, "c": 10.165}, "sites": [["Sr", "2g", 0, 0.5, 0.2493], ["Au", "1a", 0, 0, 0], ["Au", "1b", 0.5, 0.5, 0], ["Au", "2g", 0, 0.5, 0.6259], ["Zn", "1c", 0.5, 0.5, 0.5], ["Zn", "2g", 0, 0.5, 0.877], ["Ge", "1d", 0, 0, 0.5]], "relaxed_in": "r²SCAN", "starting_structure": "a calculated one from the Alexandria database"}, "ground_state": {"method": "r²SCAN", "program": "our DFT code", "energy_above_hull_meV_per_atom": 34, "magnetic_order": "none"}, "notes_on_the_results": {"notes": ["Within 1.5 eV of the Fermi level the density of states, per eV and atom and averaged over about 0.1 eV, is highest (0.49) at +1.25 eV. Within 1.5 eV of the Fermi level it is lowest (0.26) at the lower end of that range.", "The rest of the states lies in shells that aren't named, such as most elements' outer s, or in no orbital, as between the atoms. At the Fermi level it is so large that the named shells are a poor description. Most metals' empty p shells aren't projected on, so their neighbours' counts and shares take in part of that weight."]}, "run_times": {"this_property": ["Our DFT code, r²SCAN single point with density of states, 2 runs (10 atoms, 256 k-points, 1,372-point k-mesh for the density of states): 34 to 37 s each on 16 vCPUs (AMD EPYC).", "Of these, the runs added for the analysis of the shells (methods run: r²SCAN) used 9.1 vCPU-minutes.", "Of these, the runs added for the analysis of the Fermi level (methods run: r²SCAN) used 9.9 vCPU-minutes.", "A calculation may also rest on runs that weren't added for it."]}}